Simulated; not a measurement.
{"formula": "NaBa4Sb3O12", "space_group": "Im-3m", "property": "relaxed structure and ground state", "method": {"name": "PBE", "program": "dft", "in_general": "The crystal is relaxed with density functional theory in a plane-wave PAW code, using PBE, a GGA functional, with spin. DFT starts from a learned potential's guess (PET-MAD or PET-OMat) where that lies near the starting structure, and from the starting structure too where the guess goes far. A few collinear magnetic orders are tried wherever a moment survives, and the relaxation keeps the starting symmetry unless such an order lowers it. All this is at 0 K, for perfectly ordered crystals, without zero-point energy, spin–orbit coupling, a Hubbard U or long-range dispersion forces."}, "structure": {"cell": {"a": 8.398}, "sites": [["Na", "2a", 0, 0, 0], ["Ba", "8c", 0.25, 0.25, 0.25], ["Sb", "6b", 0, 0.5, 0.5], ["O", "12d", 0.25, 0, 0.5], ["O", "12e", 0.2723, 0, 0]], "relaxed_in": "PBE", "starting_structure": "a measured one from the Crystallography Open Database", "before_relaxation": {"space_group": "Im-3m", "cell": {"a": 8.279}, "sites": [["Na", "2a", 0, 0, 0], ["Ba", "8c", 0.25, 0.25, 0.25], ["Sb", "6b", 0, 0.5, 0.5], ["O", "12d", 0.25, 0, 0.5], ["O", "12e", 0.2714, 0, 0]]}}, "values": {"volume_Å3_per_atom": 14.81, "density_g_per_cm3": 6.33, "formation_energy_eV_per_atom": -2.099, "band_gap_eV": 1.65, "magnetic_order": "none"}, "measured": ["Measured at 298 K: a = 8.279 Å (Reis and Jacobson, Acta Crystallographica C, 1993; COD 2001366). The relaxed volume is 4.4% larger. In the measured cell, the relaxed fractional coordinates put every atom within 0.01 Å of its measured place."], "notes_on_the_results": {"notes": ["Relaxed NaBa₄Sb₃O₁₂: space group Im-3m, 20 atoms in the primitive cell, 14.81 Å³ per atom, 6.33 g/cm³", "Neighbours: Na has 6 O at 2.29 Å [NaO₆ octahedron]. Ba has 12 O at 2.97 Å [BaO₁₂ cuboctahedron]. Sb has 6 O (2 at 1.91 and 4 at 2.10 Å) [SbO₆ octahedron]. O1 has 2 Sb at 2.10 Å (180° apart) and 4 Ba at 2.97 Å. O2 has 1 Sb at 1.91 Å, 1 Na at 2.29 Å and 4 Ba at 2.97 Å. The shortest Na–Ba distance is 3.64 Å and Ba–Sb 3.64 Å.", "Formation energy: −2.099 eV per atom, from bcc Na (space group Im-3m), bcc Ba (space group Im-3m), rhombohedral Sb (space group R-3m) and O₂ molecules.", "Magnetism: no moments survive from a start with parallel spins.", "Band gap (PBE): 1.65 eV. Whether it is direct is left open, since the calculated cell is nearly 4 copies of a smaller one, whose bands it folds together."]}, "run_times": {"this_calculation": ["PBE single point, 2 runs (20 atoms): 7 s (5×5×5 k-mesh) and 24 s (32 k-points, spin-polarised) on 4 vCPUs (Intel Xeon).", "PBE relaxation (20 atoms, 32 k-points, 6 steps): 34 s on 4 vCPUs (Intel Xeon).", "PBE single point with band energies, 2 runs (20 atoms, 32 k-points): 8 s (bands at 4 k-points) and 15 s (bands at 20 k-points) on 4 vCPUs (Intel Xeon).", "Together these used 5.9 vCPU-minutes."]}}